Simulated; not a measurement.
{"formula": "Ra2MgCl6", "space_group": "P2_1/c", "property": "relaxed structure and formation energy", "method": {"name": "r²SCAN+rVV10", "program": "dft", "known_error": "On compounds with a large volume per atom in our tests, it missed measured formation enthalpies by 0.06 eV per atom and volumes by 1.7% on average."}, "notes": ["The values with spin–orbit coupling rest on a further run, with no atom moved. All the others leave it out.", "The hull is built from a list of measured and predicted phases of these elements, in the same method. Most of those were relaxed by a learned potential and then loosely by DFT, which in a few left the potential's cell as it was.", "A label such as Cl1 counts that element's sites, in the structure's order.", "The formation energy is relative to bcc Ra, hcp Mg and Cl₂ molecules.", "Our list of phases has no other structure of this formula, so none was compared.", "Nearly all the compounds of Ra from which the hull is built are copies of like elements' compounds, so a missing competing phase is likelier than usual.", "Radium has no stable isotope, so this crystal is radioactive.", "The gap of a halide in r²SCAN+rVV10 is typically 25 to 35% too narrow, by our tests."], "values": {"formation_energy_eV_per_atom": -2.72, "energy_above_hull_meV_per_atom": 3, "cohesive_energy_eV_per_atom": 4.17, "band_gap_eV": 5.71, "gap_is_direct": true, "least_direct_gap_eV": 5.71, "density_g_per_cm3": 4.75, "volume_Å3_per_atom": 26.78, "magnetic_order": "none", "formation_energy_with_spin_orbit_eV_per_atom": -2.717, "band_gap_with_spin_orbit_eV": 5.65, "least_direct_gap_with_spin_orbit_eV": 5.65, "dimensions_of_bonding": 3, "is_polar": false, "nearest_neighbours_Å": {"Mg–Cl": 2.46, "Ra–Cl": 3.22}, "neighbours": {"Ra": "12 Cl at 3.22 to 4.01 Å [distorted RaCl₁₂ cuboctahedron]", "Mg": "6 Cl at 2.46 Å [MgCl₆ octahedron]", "Cl1": "1 Mg at 2.46 Å and 4 Ra (2 at 3.23 to 3.30 and 2 at 3.71 to 3.77 Å)", "Cl2": "1 Mg at 2.46 Å and 4 Ra (3 at 3.25 to 3.41 and 1 at 3.98 Å)", "Cl3": "1 Mg at 2.46 Å and 3 Ra (1 at 3.22, 1 at 3.39 and 1 at 3.41 Å)"}, "lowest_mixture_of_other_formulas": [{"formula": "RaCl2", "space_group": "Pnma", "share_of_atoms": 0.667, "formation_energy_eV_per_atom": -2.971, "structure_is_by_analogy": true}, {"formula": "MgCl2", "space_group": "R-3m", "share_of_atoms": 0.333, "formation_energy_eV_per_atom": -2.229, "structure_is_from": "the Materials Project"}], "energy_above_that_mixture_meV_per_atom": 3}, "structure": {"cell": {"a": 6.993, "b": 6.97, "c": 12.091, "beta": 125.12}, "sites": [["Ra", "4e", 0.2575, 0.0329, 0.7512], ["Mg", "2a", 0, 0, 0], ["Cl", "4e", 0.2018, -0.0034, 0.2469], ["Cl", "4e", 0.2398, 0.7242, 0.0217], ["Cl", "4e", 0.2989, 0.2192, 0.025]], "relaxed_in": "r²SCAN+rVV10", "before_relaxation": {"source": "a guess, made by putting other elements into another crystal's structure, with its cell estimated from like compounds, by learned potentials and a fit to DFT's volumes", "space_group": "P2_1/c", "cell": {"a": 6.739, "b": 7.357, "c": 11.751, "beta": 124.05}, "sites": [["Ra", "4e", 0.2622, 0.0155, 0.7531], ["Mg", "2a", 0, 0, 0], ["Cl", "4e", 0.2074, 0.0001, 0.2488], ["Cl", "4e", 0.2789, 0.7438, 0.0283], ["Cl", "4e", 0.2807, 0.2338, 0.0223]]}}, "notes_on_the_results": {"notes": ["DFT reaches this structure both by itself and after a learned potential has taken the relaxation's first steps. No distortion of lower symmetry was looked for, except any that an order of spins or orbitals brings, so the crystal may be unstable against one.", "Through its 12 Cl, Ra shares faces with 6 Ra and 4 Mg, and corners with 12 Ra. Through its 6 Cl, Mg shares faces with 8 Ra.", "No moments survive from a start with parallel spins.", "The band gap is direct, at Γ."]}, "run_times": {"relaxation_and_ground_state": ["The learned potential PET-MAD, first guess at the structure, which DFT may not use (18 atoms): 18 s on 4 vCPUs (AMD EPYC).", "r²SCAN+rVV10 single point, 3 runs (18 atoms): from 33 s to 41 s (both of those: 24 k-points, spin-polarised) on 16 vCPUs (Intel Xeon), summing to 1.9 min.", "r²SCAN+rVV10 single point (18 atoms, 18 k-points): 44 s on 4 vCPUs (Intel Xeon).", "r²SCAN+rVV10 relaxation, 4 runs (18 atoms): from 22 s (18 k-points, 2 steps) to 3.2 min (24 k-points, 15 steps) on 16 vCPUs (Intel Xeon), summing to 6.5 min.", "r²SCAN+rVV10 single point with band energies, 4 runs (18 atoms, 24 k-points): from 14 s (bands at 20 k-points) to 35 s (bands at 69 k-points) on 16 vCPUs (Intel Xeon), summing to 87 s.", "r²SCAN+rVV10+SOC single point with band energies (18 atoms, 18 k-points, bands at 11 k-points): 2.5 min on 16 vCPUs (Intel Xeon).", "Together these used 3.3 vCPU-hours."]}}